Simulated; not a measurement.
{"material": "amorphous SiO₂/largely crystalline HfO₂ with an oxide layer of 50% Po and 50% Y, at 3.6×10¹⁴ cations/cm²", "family": "thinner and thicker dipole layers between amorphous silica and largely crystalline hafnia", "design": {"dopant": "Y", "codopant": "Po", "share": 50, "cations": 4}, "added_cations_1e14_per_cm2": {"Po": 1.81, "Y": 1.81}, "method": "Learned potentials made this structure. NEP89 quenched the two films, and PET-MAD relaxed them, and then, with every mass set to 25 u, melted the middle of the stack at 5000 K, held it at 3200 K for 4.5 ps, cooled it to 1400 K in 9 ps and then to 100 K, and relaxed it. r²SCAN at 500 eV (PAW, Γ point, dipole correction) then relaxed it for up to 12 steps, towards 0.12 eV/Å. Atoms tagged 0 stayed where the potentials put them, and those tagged 2 moved as one body. The undoped stacks' and crystalline oxides' values were calculated beforehand in the DFT code, with the same PAW files. A threshold shift is the vacuum step of a blank, which is the same stack with a layer of HfO₂, less this stack's. The blank's layer has as many cations as this one. What HSE06 adds to the blank is taken from a blank with eight. No cell was tested for whether bonds still join the silica to the hafnia.", "check_against_measurements": "At this dose the method failed its check. With La, Al and Y, mean shifts from the blank were 0.165 V off, where predicting no shift gives 0.166, though the three came out in the measured order. From the stack with no layer, which wasn't the check's zero, they were 0.05 V off. The measured values were interpolated or scaled from other doses, and the other elements and quantities are unchecked at this one. No measured shift was compared for Po. Measured with Y alone, in other stacks: −0.14 V for 0.1 nm of its oxide, and −0.22 V for 0.7 nm (Zheng et al., IEEE Transactions on Electron Devices, 2022).", "limits": "There is no silicon channel, gate metal or fixed charge, and the layer was put at the interface by hand. The potentials have no explicit long-range electrostatics. PET-MAD's energies favour large dipoles more than r²SCAN's do, so it probably exaggerates differences between layers. The slab's free faces can set its gap. The melt's height is fixed by an assumed volume for each oxide, which the added thickness mostly repeats.", "note": "This is one small glass. Its step scatters from glass to glass by 0.6 to 1.2 V, depending on the layer, so only the mean of many is a prediction. A state's shares are as the DFT code divides it among the atoms, and another division would give other shares.", "zero_of_the_shifts": "The blank only adds HfO₂ to HfO₂, which should shift nothing, yet its vacuum step lies 0.21 ± 0.05 V from that of the stack with no layer, for an unknown cause. So the zero of these shifts is unsure by about that much, and those from the blank were mostly more negative than the measured ones.", "threshold_shift_of_all_cells_V": {"mean": -0.517, "standard_error": 0.073, "cells": 127, "mean_from_the_stack_with_no_layer": -0.297}, "r2SCAN": {"vacuum_step_hafnia_less_silica_eV": -2.046, "slab_gap_eV": 3.487, "highest_filled_state_shares": {"O": 0.94, "Si": 0.04, "Hf": 0.0, "Y": 0.01, "Po": 0.0}, "lowest_empty_state_shares": {"O": 0.48, "Si": 0.02, "Hf": 0.06, "Y": 0.0, "Po": 0.43}, "threshold_shift_V": 1.721, "largest_force_left_eV_per_angstrom": 0.079, "dopants": {"Po": {"effective_coordination_number": 5.06, "oxygen_bond_angstrom": 2.164, "share_of_its_oxygens_on_Si": 0.4, "share_of_its_oxygens_on_Hf": 0.7}, "Y": {"effective_coordination_number": 4.36, "oxygen_bond_angstrom": 2.191, "share_of_its_oxygens_on_Si": 0.7, "share_of_its_oxygens_on_Hf": 0.3}}, "Si_O_Si_bridges": 42, "oxygens_on_one_Si": 12, "O_O_bonds": 0}, "structure_from_the_learned_potentials": {"cell_angstrom": [10.5, 10.5, 28.0], "elements": "O Si O O O O Si O O O Si O O O Si O O Si O Si O Si O O O Si O Si Si O Si Si O O O O Si O O O O O Si O O O O O Si Si Si Si O O O O O O O O Si O O Si Si Si O O Si O Si O Hf O O O Hf Hf Hf O O O Hf Hf O O O Hf Hf O O Hf O O O O Hf O O Hf Hf Hf O O O O O O Hf O Hf O O O O O Hf O Hf Hf O Hf O Hf O O O O O O Hf O Hf O O O O O Hf Hf O O O O O Y O O Po Y O Po O O O", "tags": "10101111011001011011101010001011110111000010000100101010010000010110110022222221112212211212111112211222112221112121212121212121221122121211121111111111111", "positions_angstrom": [[7.348, 2.774, 13.925], [9.276, 6.598, 8.759], [1.233, 10.157, 10.185], [2.996, 5.014, 5.042], [7.499, 2.38, 11.201], [0.882, 6.191, 11.661], [2.043, 4.539, 14.932], [0.372, 9.648, 14.943], [1.563, 6.036, 6.773], [8.956, 6.426, 10.327], [0.045, 0.442, 11.004], [9.256, 2.443, 7.326], [2.486, 1.594, 8.766], [8.52, 0.191, 14.339], [8.118, 1.306, 7.215], [9.026, 0.327, 10.431], [3.65, 5.83, 11.796], [5.619, 5.34, 8.313], [3.588, 0.586, 11.071], [2.699, 0.289, 9.756], [8.967, 5.577, 12.844], [3.418, 9.474, 7.296], [1.934, 4.522, 13.304], [8.483, 7.932, 8.24], [3.986, 7.963, 14.295], [4.455, 5.193, 5.745], [5.246, 6.572, 5.382], [1.819, 4.564, 6.109], [4.474, 9.526, 14.216], [4.248, 5.209, 7.403], [5.075, 0.421, 11.721], [0.715, 3.401, 10.216], [1.388, 4.114, 17.454], [9.962, 4.161, 10.86], [0.328, 7.123, 8.705], [6.074, 6.865, 11.987], [9.675, 9.702, 13.778], [2.117, 4.042, 10.705], [0.644, 3.569, 8.614], [4.739, 2.2, 7.459], [10.146, 8.079, 6.331], [4.772, 8.794, 6.72], [9.795, 5.641, 11.509], [6.522, 4.073, 7.794], [7.016, 1.912, 6.181], [3.622, 9.763, 8.899], [6.17, 6.789, 7.841], [6.278, 0.154, 10.663], [5.922, 2.996, 6.703], [5.887, 7.631, 6.467], [7.555, 1.058, 10.231], [8.675, 8.676, 6.815], [0.055, 0.048, 12.61], [8.685, 10.321, 6.864], [0.6, 1.944, 10.892], [0.257, 4.085, 6.006], [2.465, 3.141, 6.63], [0.748, 5.515, 15.434], [2.119, 8.528, 7.149], [7.323, 1.287, 8.63], [10.026, 3.853, 7.46], [3.101, 0.407, 6.563], [5.366, 3.873, 5.443], [5.262, 5.614, 11.483], [0.922, 7.451, 7.212], [6.573, 2.856, 12.494], [5.894, 4.305, 12.259], [9.201, 5.213, 7.86], [2.174, 5.187, 11.848], [5.372, 5.292, 9.881], [3.167, 1.871, 7.311], [7.318, 8.254, 5.977], [9.702, 2.439, 21.428], [8.347, 9.443, 22.889], [3.096, 5.939, 22.899], [8.347, 5.939, 22.89], [9.715, 5.938, 21.422], [7.045, 4.186, 22.528], [9.714, 9.44, 21.42], [7.032, 9.348, 18.41], [6.821, 1.138, 16.94], [9.39, 9.475, 19.288], [1.8, 7.689, 22.529], [7.052, 7.69, 22.52], [1.678, 6.156, 18.778], [8.288, 0.703, 20.939], [5.897, 2.441, 22.957], [0.189, 2.484, 17.574], [8.265, 7.669, 18.832], [3.038, 4.182, 20.948], [9.382, 4.186, 17.359], [1.792, 0.691, 22.536], [3.207, 10.471, 14.433], [4.236, 9.482, 19.256], [9.411, 5.896, 19.305], [6.722, 4.003, 17.17], [5.384, 9.621, 17.307], [0.644, 2.439, 22.958], [5.567, 4.187, 21.144], [5.44, 2.518, 17.725], [2.838, 4.236, 18.84], [4.462, 5.94, 21.426], [0.319, 4.187, 21.146], [5.907, 5.944, 22.948], [4.215, 4.152, 17.339], [9.406, 2.432, 19.246], [3.051, 7.691, 20.944], [5.566, 0.693, 21.144], [4.45, 2.441, 21.435], [1.479, 0.779, 17.023], [2.811, 0.708, 18.832], [4.152, 5.921, 19.309], [5.908, 9.438, 22.95], [5.132, 9.693, 12.754], [5.577, 7.691, 21.132], [6.492, 6.333, 15.489], [7.045, 0.692, 22.527], [6.862, 2.431, 19.182], [4.462, 9.441, 21.428], [8.227, 1.752, 15.386], [3.088, 2.442, 22.917], [3.087, 7.658, 18.788], [8.289, 4.18, 20.94], [7.995, 4.234, 18.796], [0.655, 5.943, 22.953], [1.868, 7.906, 16.743], [3.096, 9.442, 22.9], [4.162, 2.474, 19.332], [0.318, 0.694, 21.145], [3.037, 0.703, 20.949], [5.544, 5.811, 17.014], [6.939, 6.15, 18.524], [1.794, 4.186, 22.535], [8.339, 2.441, 22.908], [10.132, 2.317, 15.486], [0.329, 7.69, 21.136], [1.748, 9.388, 18.858], [8.302, 7.692, 20.935], [8.036, 0.728, 18.809], [0.181, 5.775, 17.437], [1.661, 2.34, 19.07], [0.654, 9.437, 22.951], [9.468, 7.464, 17.241], [4.24, 0.803, 17.372], [9.295, 0.801, 17.275], [7.466, 6.861, 13.581], [5.61, 9.625, 15.365], [4.604, 7.713, 17.365], [2.098, 7.403, 14.736], [1.528, 1.212, 14.661], [5.341, 1.791, 12.535], [0.29, 9.484, 17.275], [3.191, 5.703, 15.306], [2.363, 3.042, 15.322], [9.061, 8.328, 13.374]]}, "structure_after_r2SCAN": {"cell_angstrom": [10.5, 10.5, 28.0], "elements": "O Si O O O O Si O O O Si O O O Si O O Si O Si O Si O O O Si O Si Si O Si Si O O O O Si O O O O O Si O O O O O Si Si Si Si O O O O O O O O Si O O Si Si Si O O Si O Si O Hf O O O Hf Hf Hf O O O Hf Hf O O O Hf Hf O O Hf O O O O Hf O O Hf Hf Hf O O O O O O Hf O Hf O O O O O Hf O Hf Hf O Hf O Hf O O O O O O Hf O Hf O O O O O Hf Hf O O O O O Y O O Po Y O Po O O O", "tags": "10101111011001011011101010001011110111000010000100101010010000010110110022222221112212211212111112211222112221112121212121212121221122121211121111111111111", "positions_angstrom": [[7.316, 2.854, 13.853], [9.276, 6.598, 8.759], [1.228, 10.186, 10.174], [2.996, 5.014, 5.042], [7.441, 2.48, 11.144], [0.876, 6.265, 11.656], [2.005, 4.585, 14.828], [0.318, 9.701, 14.868], [1.563, 6.036, 6.773], [8.952, 6.429, 10.326], [0.075, 0.524, 10.976], [9.256, 2.443, 7.326], [2.486, 1.594, 8.766], [8.466, 0.226, 14.208], [8.118, 1.306, 7.215], [9.049, 0.46, 10.436], [3.636, 5.963, 11.763], [5.619, 5.34, 8.313], [3.587, 0.642, 11.043], [2.701, 0.297, 9.74], [8.971, 5.596, 12.846], [3.418, 9.474, 7.296], [1.958, 4.543, 13.203], [8.483, 7.932, 8.24], [3.965, 7.97, 14.238], [4.455, 5.193, 5.745], [5.246, 6.572, 5.382], [1.819, 4.564, 6.109], [4.428, 9.531, 14.129], [4.248, 5.209, 7.403], [5.07, 0.461, 11.685], [0.762, 3.452, 10.208], [1.346, 4.236, 17.288], [10.018, 4.19, 10.891], [0.328, 7.123, 8.705], [6.087, 6.924, 11.903], [9.659, 9.759, 13.684], [2.157, 4.148, 10.622], [0.644, 3.569, 8.614], [4.739, 2.2, 7.459], [10.146, 8.079, 6.331], [4.772, 8.794, 6.72], [9.802, 5.675, 11.512], [6.522, 4.073, 7.794], [7.016, 1.912, 6.181], [3.622, 9.763, 8.899], [6.17, 6.789, 7.841], [6.308, 0.195, 10.676], [5.922, 2.996, 6.703], [5.887, 7.631, 6.467], [7.553, 1.128, 10.225], [8.675, 8.676, 6.815], [0.078, 0.137, 12.579], [8.685, 10.321, 6.864], [0.698, 2.002, 10.908], [0.257, 4.085, 6.006], [2.465, 3.141, 6.63], [0.704, 5.583, 15.261], [2.119, 8.528, 7.149], [7.323, 1.287, 8.63], [10.026, 3.853, 7.46], [3.101, 0.407, 6.563], [5.366, 3.873, 5.443], [5.235, 5.682, 11.45], [0.922, 7.451, 7.212], [6.516, 2.928, 12.442], [5.808, 4.366, 12.259], [9.201, 5.213, 7.86], [2.184, 5.274, 11.778], [5.343, 5.289, 9.873], [3.167, 1.871, 7.311], [7.318, 8.254, 5.977], [9.648, 2.544, 21.244], [8.293, 9.548, 22.705], [3.042, 6.044, 22.715], [8.293, 6.043, 22.706], [9.661, 6.042, 21.238], [6.991, 4.291, 22.344], [9.66, 9.545, 21.236], [7.003, 9.442, 18.251], [6.805, 1.229, 16.795], [9.367, 9.574, 19.102], [1.746, 7.793, 22.344], [6.998, 7.794, 22.336], [1.621, 6.248, 18.638], [8.234, 0.808, 20.754], [5.843, 2.546, 22.772], [0.18, 2.584, 17.396], [8.209, 7.765, 18.658], [2.984, 4.286, 20.763], [9.342, 4.287, 17.175], [1.738, 0.796, 22.352], [3.134, 10.442, 14.357], [4.197, 9.586, 19.078], [9.37, 6.002, 19.114], [6.672, 4.115, 17.019], [5.342, 9.705, 17.18], [0.59, 2.544, 22.774], [5.513, 4.291, 20.96], [5.401, 2.612, 17.556], [2.801, 4.339, 18.667], [4.408, 6.044, 21.242], [0.265, 4.291, 20.961], [5.853, 6.049, 22.764], [4.165, 4.23, 17.169], [9.37, 2.525, 19.053], [2.997, 7.796, 20.76], [5.512, 0.798, 20.96], [4.396, 2.545, 21.251], [1.432, 0.868, 16.885], [2.763, 0.805, 18.645], [4.11, 6.022, 19.117], [5.854, 9.542, 22.766], [5.077, 9.699, 12.67], [5.523, 7.795, 20.948], [6.468, 6.465, 15.382], [6.991, 0.797, 22.343], [6.821, 2.531, 19.015], [4.408, 9.546, 21.244], [8.215, 1.8, 15.254], [3.034, 2.547, 22.732], [3.015, 7.762, 18.608], [8.235, 4.285, 20.756], [7.955, 4.336, 18.608], [0.601, 6.047, 22.768], [1.792, 7.928, 16.597], [3.042, 9.547, 22.716], [4.122, 2.573, 19.153], [0.264, 0.798, 20.961], [2.983, 0.808, 20.765], [5.48, 5.909, 16.864], [6.895, 6.26, 18.361], [1.74, 4.291, 22.351], [8.285, 2.546, 22.723], [10.111, 2.373, 15.316], [0.275, 7.794, 20.951], [1.71, 9.48, 18.697], [8.248, 7.796, 20.75], [8.004, 0.836, 18.633], [0.139, 5.885, 17.272], [1.624, 2.45, 18.901], [0.6, 9.541, 22.767], [9.436, 7.602, 17.068], [4.21, 0.896, 17.204], [9.284, 0.857, 17.106], [7.475, 6.936, 13.483], [5.584, 9.693, 15.247], [4.54, 7.815, 17.204], [2.084, 7.431, 14.623], [1.5, 1.261, 14.504], [5.323, 1.822, 12.519], [0.227, 9.572, 17.138], [3.148, 5.753, 15.215], [2.305, 3.082, 15.225], [9.094, 8.381, 13.228]]}, "run_times": ["melt and quench of 2 cells with the learned potential PET-MAD, 64 runs (155 atoms): 2,011 to 4,575 s each on 4 vCPUs (AMD EPYC, Intel Xeon).", "r²SCAN relaxation, 128 runs (155 atoms): 317 to 1,698 s each on 16 vCPUs (AMD EPYC, Intel Xeon).", "HSE06 single point, 4 runs (155 atoms): 602 to 861 s each on 16 vCPUs (AMD EPYC)."]}